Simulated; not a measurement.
{"formula": "Sn3Se3S", "space_group": "Cmcm", "property": "Mössbauer parameters", "of": {"nucleus": "119Sn"}, "method": {"name": "r²SCAN+rVV10", "program": "dft", "known_error": "In our tests its isomer shifts missed 27 measured ones by 0.12 mm/s on average, and its splittings were typically a quarter off, and too large for tin(II)."}, "notes": ["The parameters are for atoms at rest. Velocities are for the γ ray of 23.87 keV. The splitting has the sign of eQVzz, for the excited level's tabulated quadrupole moment Q of −132 mb (Stone, IAEA, INDC(NDS)-0833, 2021). A site's number counts its element's sites in the structure's order.", "The isomer shift is against CaSnO₃ or SnO₂, from the density at the nucleus by a straight line that is fitted to the measured shifts of 27 sites. How well it ranks similar crystals hasn't been tested.", "Spin–orbit coupling is left out, which can move the gradients at and beside Sn. In our tests it moved some heavy elements' by next to nothing, and Bi's in Bi₂Se₃ by over half."], "structure": {"cell": {"a": 11.18, "b": 11.543, "c": 5.752}, "sites": [["Sn", "4c", 0, 0.1285, 0.25], ["Sn", "8g", 0.2335, 0.3762, 0.25], ["Se", "4c", 0, 0.8746, 0.25], ["Se", "8g", 0.245, 0.6264, 0.25], ["S", "4c", 0, 0.3511, 0.25]], "relaxed_in": "r²SCAN+rVV10", "starting_structure": "a calculated one from the Alexandria database"}, "values": {"sites": {"Sn1": {"isomer_shift_mm_per_s": 2.51, "quadrupole_splitting_mm_per_s": 0.72, "Vzz_1e21_V_per_m2": -8.16, "asymmetry": 0.62, "Vzz_axis": "along b (towards a neighbouring S)"}, "Sn2": {"isomer_shift_mm_per_s": 3.15, "quadrupole_splitting_mm_per_s": 0.36, "Vzz_1e21_V_per_m2": -4.39, "asymmetry": 0.01, "Vzz_axis": "at 17° to its shortest bond (to S)"}}, "mean_isomer_shift_mm_per_s": 2.94}, "ground_state": {"method": "r²SCAN+rVV10", "program": "dft", "energy_above_hull_meV_per_atom": 109, "magnetic_order": "none"}, "notes_on_the_results": {"notes": ["By Löwdin's projections, Sn1's valence shell holds 1.57 s and 1.91 p electrons, of which the p orbital along the axis of Vzz holds 0.66 electrons, and the two across it 0.63 each on average; Sn2's valence shell holds 1.72 s and 1.83 p electrons, of which the p orbital along the axis of Vzz holds 0.63 electrons, and the two across it 0.60 each on average. These counts move charge from anions to cations, so they compare only between sites with like neighbours, and to about 0.03 electron. In our tests an imbalance of under 0.2 electron followed the gradient poorly. In a few test crystals an s electron was worth about +3.6 mm/s of shift, and a p electron −0.4.", "The remaining notes are on the crystal's structure and ground state.", "Another structure of this formula, one from Alexandria in space group P2_1/m, lies 75 meV per atom below the crystal."]}, "run_times": {"this_property": ["r²SCAN+rVV10 single point with electric field gradients, 2 runs (14 atoms): 17 s (216 k-points) and 22 s (512 k-points) on 16 vCPUs (AMD EPYC).", "r²SCAN+rVV10 single point (14 atoms, 216 k-points): 20 s on 16 vCPUs (AMD EPYC).", "Together these used 16 vCPU-minutes."]}}